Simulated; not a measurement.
{"formula": "LaRuGe2", "space_group": "Pnma", "property": "optical response and colour of a metal", "method": {"name": "r²SCAN", "program": "dft", "known_error": "In our tests on 21 metals, its reflectance near 633 nm missed the measured one by 4 percentage points in the median, but by 19 to 28 in copper, TiN and AuAl₂, and in an earlier test by 38 in VN."}, "notes": ["The spectrum is that of independent particles, without local fields or spin–orbit coupling. The free electrons' damping isn't calculated, but taken as 0.1 eV. The transitions between bands are smeared by 0.1 eV, and their lifetimes, which would smooth peaks and dips, are left out.", "A reflectance is a flat surface's at normal incidence, and the colour is that of its mirror reflection in daylight. They and ε are means over polarisations. The film is free-standing and has that mean ε, and the sunlight is AM1.5G. The sphere is far smaller than the wavelength, and a value for a range is a mean over photon energy.", "r²SCAN misplaces the f levels of La, so the transitions from or to them are unreliable.", "The lowest plasmon is taken as the first energy at which ε₁ rises through zero with an ε₂ under 2, or under 5 if that zero is sharp. The strongest peak of energy loss can lie far higher. Over 8 eV ε₁ often grazes zero, so the plasmon can be many eV wide, and another zero could have counted. Its energy hasn't been tested against measurement."], "caution": "The crystal's structure or ground state is in some doubt; see the notes after the results.", "structure": {"cell": {"a": 7.207, "b": 4.339, "c": 10.514}, "sites": [["La", "4c", 0.1679, 0.25, 0.125], ["Ru", "4c", 0.4885, 0.25, 0.8897], ["Ge", "4c", 0.1398, 0.25, 0.8181], ["Ge", "4c", 0.1748, 0.25, 0.4201]], "relaxed_in": "r²SCAN", "starting_structure": "a calculated one from the Alexandria database"}, "values": {"unscreened_plasma_energy_of_free_electrons_eV": 2.31, "least_unscreened_plasma_energy_over_polarisations_eV": 1.52, "polarisation_of_plasmon_and_onset": "along a", "lowest_plasmon_eV": 15.15, "interband_onset_eV": null, "reflectance_percent": {"450 nm": 45, "550 nm": 47, "633 nm": 51, "650 nm": 51}, "permittivity_at_633_nm": {"ε1": 1.8, "ε2": 18}, "interband_ε2": {"0.5 eV": 44, "0.75 eV": 44, "1 eV": 41, "1.25 eV": 28, "1.5 eV": 23, "2 eV": 18, "3 eV": 12, "5 eV": 9.5}, "colour_CIELAB": {"L*": 74, "a*": 2, "b*": 3, "C*": 4}, "sunlight_absorbed_by_an_opaque_piece_percent": 47, "daylight_through_a_10_nm_film_percent": 28, "width_of_hyperbolic_range_eV": 0.0, "absorption_of_a_small_sphere_in_water_um2_per_um3": {"400 to 700 nm": 16, "700 to 1350 nm": 5.3}, "mean_interband_ε2_from_800_to_2500_nm": 36}, "ground_state": {"method": "r²SCAN", "program": "dft", "energy_above_hull_meV_per_atom": 39, "magnetic_order": "none"}, "notes_on_the_results": {"notes": ["The free electrons' plasma energy is 2.31 eV (2.8 along a, 2.4 along b and 1.5 along c). The plasmon is given for light polarised along a, where the crystal conducts best. That polarisation's ε₁ first rises through zero at 0.58 eV, but with an ε₂ of 29 that is too damped to count as a plasmon. The lowest zero that is sharp, or has little loss, is the plasmon at 15.15 eV.", "For light polarised along a, the ε₂ of the transitions between bands is already over 1 at 0.3 eV, the lowest energy that is looked at, so no onset is given. A clear window, in which it stays under 1 just above the plasmon, is looked for only where the plasmon lies under 5 eV.", "At 633 nm, depending on the polarisation, it reflects 52% along a, 52% along b and 48% along c, a contrast of 4 points.", "The absorption of a small sphere of it in water has no strong, clear peak between 0.5 and 5 eV, but rises to 49 μm² per μm³ by 5 eV. The sphere's plasmon needs ε₁ near −3.5 and a small ε₂.", "From 4.86 eV to 5.61 eV, ε₁ is negative for one polarisation and positive for another, and that is the widest of several such stretches. But to count as hyperbolic it has to be larger in size than ε₂ in both, and no such range is 0.05 eV wide. Within that stretch it comes nearest at 5.48 eV, where ε is −0.57 + 9.3i along a, −0.27 + 10i along b and 0.31 + 8.9i along c.", "The remaining notes are on the crystal's structure and ground state.", "Another structure of this formula, one built by analogy with a form of LaRuSi₂, in space group P2_1/m, lies 35 meV per atom below the crystal."]}, "run_times": {"this_property": ["r²SCAN single point with independent-particle optics (16 atoms, 200 k-points, 100-point k-mesh for the optics, 274 bands, k·p interpolation between the k-points): 79 s on 16 vCPUs (Intel Xeon)."]}}